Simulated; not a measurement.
{"material": "amorphous HfAl₂O₅", "defect": "interstitial Cl", "method": "These results are calculated by density functional theory, in the hybrid HSE06 unless a key names another functional. The film is modelled by 6 periodic cells, with no surface, which were chosen from 8 for a low energy and a wide gap. First the learned potential PET-MAD-S 1.6 quenched them from the melt at about 70 K/ps, with springs to keep hot anions from pairing. r²SCAN then aged each by keeping whichever of over 100 local disturbances lowered it, and r²SCAN+rVV10 relaxed it to zero stress. Plain r²SCAN then relaxed its atoms once more. Each site is a random hollow of a cell. The film only relaxes about the defect, and isn't melted or annealed with it, so an impurity that was there during growth may be bonded otherwise. The search can move the defect by a bond or more, and to another place at each charge. Our plane-wave PAW DFT code relaxed each charge at fixed volume and spin, first in r²SCAN (500 eV) from distorted starts and from the neighbouring charges' structures, and then in HSE06 (450 eV) from the best of those, at the k-point (¼, ¼, ¼), with Γ too for the band edges. Spin–orbit coupling and zero-point motion are left out. Charged cells have Kumagai and Oba's correction, and vertical levels that of Gake et al., both in our own code, with the film's dielectric constants from perturbation theory in r²SCAN, at Γ in one to three of its cells.", "known_error": "In our tests, mostly on vacancies, H and main-group guests in oxides and nitrides, a site's thermodynamic level in HSE06 moved by 0.05 eV in VASP at the same structures (root mean square), by 0.2 in a cell four times as large, and by 0.2 with 60% more starts, which moved a mean of six sites by 0.1. Most hardly moved, and a few by 1 eV or more. Those starts moved HSE06's vertical levels by 0.4 eV, and formation energies in both HSE06 and r²SCAN by 0.2, apart from two sites in Si₃N₄. Where we compared them, HSE06's gaps of such cells lay from about 1.5 eV under measured ones (SiO₂ and AlN) to about 1 over (Nb₂O₅), so whether a level near an edge is in a real film's gap isn't settled.", "check_against_measurements": "In HSE06, eleven vertical levels in amorphous oxides were 0.9 eV from measured absorption, photoemission and detrapping energies (root mean square), which misses our bar of 0.6, though an absorption also has the attraction that these leave out. The error in a change was 1.2 eV, against 2.1 for predicting none. HSE06's thermodynamic levels in two silicate glasses failed against redox potentials in melts: under 80% of pairs were in order, and changes were worse than predicting none. A melt compensates each charge and these cells don't, and the errors follow the defect's charge, by about 1 eV for each unit.", "definitions": "A level is the Fermi level at which two relaxed charges are equal in energy, whatever barrier lies between them. A vertical level keeps the atoms of its first charge, and has no attraction between electron and hole. Each method's edges are its own highest filled and lowest empty levels of the same cell with nothing added. They can be tail states, and they and the film's own traps can lie on the miscoordinated atoms that a fast quench leaves. U is the level at which a charge gains an electron less that at which it loses one. It is given only at sites where every carrier is on or beside the defect, so its mean needn't be the difference of the mean levels. A carrier counts as spread if under about half of it lies in a sphere of 15 atoms' volume. So small a cell can't hold a shallow, hydrogen-like state. A state with no unpaired electron is spin-restricted. Each method has its own state of each charge, which is the lowest that it found, except that one with a spread carrier has to be 0.7 eV lower to count, and one with a carrier trapped elsewhere 0.5 eV. Charges that weren't tried can be lower, as the film itself can trap further carriers. A bond is any contact within 0.45 Å of the covalent radii's sum that no third atom bridges at over 80°. Formation energies have the Fermi level at the method's own valence edge, and exchange atoms with Cl₂ molecules. They leave out what the glass itself gained, where undoing the defect shows a gain. An atom's spin or share is that in its Voronoi cell.", "charges_tried": ["+1", "0", "−1"], "site": "3 of 6", "place_angstrom": [4.21, 5.24, 0.76], "the_host_cells_atoms_by_number_of_bonds_in_r2scan": {"Al": {"4": 9, "5": 15, "6": 4}, "Hf": {"6": 4, "7": 8, "8": 2}, "O": {"2": 1, "3": 47, "4": 22}}, "structure_before_relaxing_made_from_the_r2scan_host": {"lattice_angstrom": [[10.481, 0.263, -0.038], [0.264, 10.59, -0.136], [-0.039, -0.135, 10.837]], "positions_angstrom": {"Al1": [2.54, 3.18, 4.39], "Al2": [7.61, 3.88, 3.61], "Al3": [4.09, 4.8, 6.17], "Al4": [2.14, 8.14, 10.09], "Al5": [4.67, 5.15, 3.28], "Al6": [9.76, 1.92, 10.57], "Al7": [1.59, 0.49, 8.94], "Al8": [3.72, 10.26, 3.5], "Al9": [9.7, 6.68, 6.04], "Al10": [6.31, 9.16, 2.06], "Al11": [3.95, 3.42, 10.56], "Al12": [9.69, 4.06, 1.84], "Al13": [10.24, 7.91, 8.89], "Al14": [7.59, 6.3, 1.47], "Al15": [4.96, 1.39, 8.42], "Al16": [0.6, 8.87, 3.81], "Al17": [2.54, 2.82, 7.79], "Al18": [7.03, 5.8, 5.54], "Al19": [2.71, 5.88, 8.88], "Al20": [3.35, 7.82, 2.44], "Al21": [9.65, 8.5, 0.91], "Al22": [8.26, 8.24, 3.76], "Al23": [1.1, 8.61, 6.72], "Al24": [0.82, 0.79, 4.53], "Al25": [1.73, 5.48, 1.15], "Al26": [1.81, 6.0, 4.28], "Al27": [3.59, 10.35, 6.35], "Al28": [10.05, 3.88, 5.13], "Hf29": [7.59, 8.49, 7.12], "Hf30": [4.67, 6.72, 10.85], "Hf31": [1.92, 1.95, 1.38], "Hf32": [9.55, 1.03, 7.12], "Hf33": [7.17, 3.52, 10.49], "Hf34": [4.58, 7.74, 7.24], "Hf35": [7.5, 0.05, 9.79], "Hf36": [8.48, 0.85, 2.29], "Hf37": [7.74, 6.49, 9.3], "Hf38": [5.11, 1.92, 2.23], "Hf39": [4.42, 10.18, 0.06], "Hf40": [10.28, 4.29, 8.42], "Hf41": [7.05, 3.12, 7.06], "Hf42": [6.4, 0.3, 5.38], "O43": [5.92, 7.19, 5.9], "O44": [7.96, 4.56, 1.71], "O45": [9.86, 8.2, 7.03], "O46": [2.31, 8.97, 3.36], "O47": [3.54, 5.99, 7.27], "O48": [9.78, 6.16, 9.02], "O49": [5.51, 3.45, 0.78], "O50": [1.46, 7.47, 8.39], "O51": [1.8, 4.37, 8.51], "O52": [10.19, 2.38, 1.48], "O53": [0.83, 7.2, 5.14], "O54": [5.82, 8.59, 0.39], "O55": [3.98, 3.45, 3.28], "O56": [5.61, 10.54, 9.31], "O57": [8.08, 6.46, 7.06], "O58": [5.83, 0.27, 1.38], "O59": [9.23, 0.88, 9.25], "O60": [10.29, 5.06, 6.48], "O61": [0.83, 10.07, 7.77], "O62": [8.57, 6.69, 4.64], "O63": [2.51, 3.87, 0.84], "O64": [0.13, 5.12, 1.5], "O65": [9.0, 2.91, 7.6], "O66": [8.76, 10.03, 0.68], "O67": [7.3, 4.57, 8.74], "O68": [1.02, 1.2, 10.51], "O69": [7.99, 1.82, 0.42], "O70": [9.35, 3.62, 10.21], "O71": [10.23, 0.31, 3.19], "O72": [5.78, 4.56, 6.37], "O73": [2.15, 6.3, 10.61], "O74": [7.14, 7.6, 2.54], "O75": [0.38, 8.28, 10.57], "O76": [5.58, 1.7, 6.75], "O77": [7.02, 2.29, 3.01], "O78": [7.91, 10.47, 7.52], "O79": [7.94, 1.5, 5.73], "O80": [4.77, 8.89, 3.0], "O81": [2.9, 8.75, 6.54], "O82": [3.98, 2.82, 8.86], "O83": [4.47, 6.33, 1.99], "O84": [0.94, 2.09, 8.15], "O85": [2.09, 6.49, 2.61], "O86": [7.81, 9.14, 5.25], "O87": [3.59, 5.64, 4.64], "O88": [0.47, 9.8, 5.34], "O89": [3.74, 1.65, 11.16], "O90": [6.23, 7.64, 8.49], "O91": [0.09, 1.95, 5.62], "O92": [8.02, 4.15, 5.43], "O93": [2.73, 9.84, 9.73], "O94": [4.16, 5.06, 9.86], "O95": [9.83, 8.37, 2.75], "O96": [8.5, 8.55, 9.11], "O97": [3.12, 0.86, 7.83], "O98": [5.28, 9.72, 6.41], "O99": [4.96, 0.77, 4.01], "O100": [6.61, 2.11, 9.07], "O101": [3.21, 0.46, 2.07], "O102": [6.57, 5.88, 0.04], "O103": [3.09, 3.32, 6.12], "O104": [1.64, 2.03, 3.42], "O105": [3.3, 8.44, 0.77], "O106": [1.22, 4.37, 4.44], "O107": [2.6, 0.41, 5.05], "O108": [7.59, 10.04, 3.11], "O109": [8.67, 7.14, 0.4], "O110": [3.78, 7.56, 9.22], "O111": [6.33, 5.11, 3.8], "O112": [9.38, 3.67, 3.52], "Cl113": [4.21, 5.24, 0.76]}}, "gap_in_hse06_ev": 5.73, "gap_in_r2scan_ev": 4.53, "levels": [{"charges": "+1/0", "above_valence_edge_in_hse06_ev": 2.05, "below_conduction_edge_in_hse06_ev": 3.68, "above_valence_edge_in_r2scan_ev": 0.92, "notes_on_hse06": ["Here the spin changes on the atoms beside the Cl, and hardly on the Cl itself."]}, {"charges": "0/−1", "above_valence_edge_in_hse06_ev": 0.71, "below_conduction_edge_in_hse06_ev": 5.02, "above_valence_edge_in_r2scan_ev": 0.09, "notes_on_hse06": ["Here the spin changes on the atoms beside the Cl, and hardly on the Cl itself."]}, {"charges": "+1/−1", "above_valence_edge_in_hse06_ev": 1.38, "below_conduction_edge_in_hse06_ev": 4.35, "above_valence_edge_in_r2scan_ev": 0.51}], "vertical_levels": [{"from_charge": "+1", "to_charge": "0", "above_valence_edge_in_hse06_ev": 5.59, "below_conduction_edge_in_hse06_ev": 0.15}, {"from_charge": "0", "to_charge": "−1", "above_valence_edge_in_hse06_ev": 2.34, "below_conduction_edge_in_hse06_ev": 3.39}], "u_by_charge_in_hse06_ev": {"0": -1.33}, "states_in_hse06": [{"charge": "+1", "unpaired_electrons": 0, "carriers": "on or beside the defect", "lowest_of_the_charges_tried_at_fermi_levels": "below 1.38 eV", "formation_energy_in_hse06_ev": 0.99, "formation_energy_in_r2scan_ev": 1.67, "correction_included_in_hse06_ev": 0.26, "bonds_of_the_added_Cl": "O at 1.65, Hf at 2.62 Å", "new_bonds_between_anions": ["O55–Cl113 at 1.65 Å"], "other_minima": [{"uncorrected_energy_over_this_in_hse06_ev": 1.11, "unpaired_electrons": 2, "carriers": "some trapped elsewhere in the film"}], "unpaired_electrons_tried_in_either_method": [0, 2], "starts": {"HSE06": 2, "r²SCAN": 24}, "largest_force_ev_per_angstrom": 0.034, "relaxed_positions_of_atoms_that_moved_over_0.15_angstrom": {"Al1": [2.45, 3.36, 4.56], "Al2": [7.78, 3.97, 3.61], "Al3": [4.49, 3.72, 6.86], "Al4": [2.04, 7.72, 9.89], "Al5": [4.93, 6.04, 4.01], "Al6": [9.47, 1.68, 10.69], "Al7": [1.24, 0.03, 9.33], "Al8": [3.75, 10.42, 3.22], "Al9": [9.48, 6.76, 6.23], "Al10": [6.36, 8.97, 1.87], "Al11": [4.12, 2.95, 10.21], "Al13": [10.09, 8.24, 8.73], "Al14": [7.99, 6.28, 1.38], "Al15": [5.15, 1.16, 8.09], "Al16": [0.69, 9.0, 3.94], "Al17": [2.48, 2.33, 7.79], "Al19": [2.73, 5.29, 9.04], "Al22": [8.36, 8.11, 3.8], "Al24": [1.1, 0.92, 4.67], "Al25": [1.12, 5.66, 1.22], "Al26": [1.78, 6.23, 4.34], "Al27": [3.74, 10.13, 6.19], "Al28": [10.12, 4.07, 5.21], "Hf29": [7.15, 8.7, 6.93], "Hf30": [4.58, 6.42, 11.07], "Hf31": [1.67, 1.94, 1.37], "Hf32": [9.86, 1.05, 7.16], "Hf34": [4.21, 7.05, 6.95], "Hf35": [7.17, 0.07, 9.86], "Hf36": [8.84, 0.74, 2.46], "Hf37": [7.52, 6.73, 9.22], "Hf38": [5.93, 1.58, 2.05], "Hf39": [4.29, 9.88, 0.05], "Hf40": [10.12, 4.57, 8.61], "Hf41": [7.37, 3.09, 7.14], "Hf42": [6.46, 0.48, 5.07], "O43": [5.74, 6.96, 5.46], "O45": [9.68, 8.33, 6.91], "O46": [2.31, 9.07, 3.22], "O47": [3.6, 5.23, 7.41], "O48": [9.53, 6.47, 9.01], "O49": [5.47, 2.91, 0.52], "O50": [1.29, 7.35, 8.21], "O51": [1.63, 3.91, 8.57], "O52": [9.94, 2.27, 1.64], "O53": [0.8, 7.51, 5.08], "O54": [5.68, 8.28, 0.19], "O55": [3.91, 4.21, 3.86], "O56": [5.26, 10.95, 9.58], "O57": [7.84, 6.63, 7.03], "O58": [5.97, -0.11, 0.97], "O59": [8.89, 0.9, 9.18], "O60": [10.22, 5.23, 6.63], "O61": [0.44, 9.67, 8.15], "O63": [1.13, 3.91, 1.45], "O64": [-0.65, 5.7, 1.5], "O65": [9.33, 2.98, 7.7], "O66": [9.03, 10.25, 0.66], "O67": [7.68, 4.65, 8.79], "O68": [0.6, 0.67, 10.82], "O69": [7.72, 1.8, 0.57], "O70": [9.38, 3.51, 10.42], "O71": [10.52, 0.4, 3.42], "O72": [5.99, 4.56, 6.65], "O73": [1.69, 5.91, 10.47], "O76": [5.63, 2.04, 6.47], "O77": [7.4, 2.21, 3.33], "O78": [6.82, 10.52, 7.74], "O79": [8.09, 1.31, 6.1], "O80": [4.73, 9.04, 2.62], "O81": [2.96, 8.63, 6.64], "O82": [4.17, 2.82, 8.44], "O83": [4.5, 6.5, 2.31], "O84": [1.09, 1.37, 8.2], "O85": [1.86, 6.54, 2.58], "O86": [7.84, 9.25, 5.07], "O87": [3.42, 6.51, 4.89], "O88": [0.68, 10.03, 5.61], "O89": [2.73, 2.09, 10.63], "O90": [5.84, 7.62, 8.09], "O91": [0.27, 2.13, 5.65], "O92": [8.18, 4.1, 5.48], "O93": [2.73, 9.48, 9.61], "O94": [3.99, 4.67, 10.22], "O95": [9.77, 8.69, 2.77], "O96": [8.18, 8.76, 8.9], "O97": [3.47, 0.71, 7.58], "O98": [5.44, 9.76, 5.81], "O99": [4.95, 0.97, 3.7], "O100": [6.63, 2.27, 8.98], "O101": [3.23, 0.48, 1.68], "O103": [3.01, 2.99, 6.17], "O104": [1.91, 2.1, 3.48], "O105": [3.15, 8.06, 0.66], "O106": [1.25, 4.61, 4.65], "O107": [2.76, 0.27, 4.93], "O108": [7.38, 10.34, 2.93], "O109": [8.33, 7.61, 0.25], "O110": [3.62, 6.94, 9.22], "O111": [6.44, 5.08, 3.96], "O112": [9.55, 4.02, 3.51], "Cl113": [4.4, 3.67, 2.38]}}, {"charge": "0", "unpaired_electrons": 1, "carriers": "on or beside the defect", "formation_energy_in_hse06_ev": 3.04, "formation_energy_in_r2scan_ev": 2.59, "bonds_of_the_added_Cl": "Al at 2.45, Hf at 2.53, Hf at 2.88 Å", "atoms_with_most_spin": [{"atom": "O55", "spin": 0.77, "from_the_added_atom_angstrom": 2.5, "bonds": "Al at 1.93, Al at 1.94, Al at 2.02 Å"}], "other_minima": [{"uncorrected_energy_over_this_in_hse06_ev": -0.29, "unpaired_electrons": 1, "carriers": "some trapped elsewhere in the film"}], "unpaired_electrons_tried_in_either_method": [1], "starts": {"HSE06": 2, "r²SCAN": 26}, "largest_force_ev_per_angstrom": 0.028, "relaxed_positions_of_atoms_that_moved_over_0.15_angstrom": {"Al1": [2.54, 3.33, 4.56], "Al2": [7.76, 3.94, 3.59], "Al3": [4.44, 3.79, 6.7], "Al4": [2.09, 7.75, 9.97], "Al5": [4.9, 6.01, 4.02], "Al6": [9.56, 1.73, 10.66], "Al7": [1.3, 0.03, 9.34], "Al8": [3.71, 10.37, 3.28], "Al9": [9.51, 6.78, 6.13], "Al10": [6.35, 9.0, 1.98], "Al11": [4.13, 3.06, 10.2], "Al12": [9.79, 4.08, 1.73], "Al13": [10.16, 8.21, 8.77], "Al14": [7.98, 6.26, 1.41], "Al15": [5.21, 1.19, 8.15], "Al17": [2.53, 2.32, 7.85], "Al18": [7.05, 5.67, 5.62], "Al19": [2.71, 5.37, 8.99], "Al20": [3.24, 7.73, 2.58], "Al24": [1.03, 0.87, 4.67], "Al25": [1.08, 5.65, 1.15], "Al26": [1.72, 6.24, 4.22], "Al27": [3.76, 10.15, 6.24], "Al28": [10.13, 4.03, 5.18], "Hf29": [7.32, 8.71, 7.07], "Hf30": [4.64, 6.46, 11.1], "Hf31": [1.72, 1.98, 1.4], "Hf32": [9.88, 1.04, 7.16], "Hf34": [4.3, 7.16, 7.12], "Hf35": [7.26, 0.1, 9.92], "Hf36": [8.68, 0.77, 2.4], "Hf37": [7.61, 6.67, 9.25], "Hf38": [5.56, 1.75, 2.11], "Hf39": [4.35, 9.9, 0.11], "Hf40": [10.15, 4.56, 8.56], "Hf41": [7.38, 3.06, 7.13], "Hf42": [6.47, 0.4, 5.16], "O43": [5.62, 6.83, 5.53], "O44": [7.87, 4.4, 1.71], "O45": [9.72, 8.29, 6.96], "O46": [2.23, 9.14, 3.13], "O47": [3.57, 5.33, 7.32], "O48": [9.6, 6.44, 9.02], "O49": [5.53, 2.99, 0.45], "O50": [1.36, 7.33, 8.24], "O51": [1.66, 3.94, 8.57], "O52": [9.97, 2.24, 1.64], "O53": [0.75, 7.46, 5.07], "O54": [5.74, 8.39, 0.28], "O55": [4.08, 4.48, 4.84], "O56": [5.37, 10.9, 9.64], "O57": [7.88, 6.62, 7.02], "O58": [5.96, 0.05, 1.21], "O59": [8.98, 0.89, 9.18], "O60": [10.24, 5.23, 6.57], "O61": [0.52, 9.65, 8.16], "O63": [1.12, 3.9, 1.39], "O64": [-0.67, 5.65, 1.49], "O65": [9.34, 2.96, 7.69], "O66": [8.95, 10.18, 0.66], "O67": [7.75, 4.64, 8.8], "O68": [0.67, 0.68, 10.84], "O69": [7.83, 1.81, 0.49], "O70": [9.45, 3.53, 10.41], "O71": [10.3, 0.38, 3.48], "O72": [6.05, 4.53, 6.75], "O73": [1.7, 5.95, 10.44], "O76": [5.65, 1.98, 6.45], "O77": [7.24, 2.18, 3.23], "O78": [6.9, 10.54, 7.79], "O79": [8.12, 1.29, 6.1], "O80": [4.72, 8.99, 2.73], "O81": [2.98, 8.63, 6.66], "O82": [4.22, 2.87, 8.42], "O83": [4.57, 6.39, 2.24], "O84": [1.12, 1.38, 8.22], "O85": [1.76, 6.55, 2.47], "O87": [3.35, 6.87, 4.37], "O88": [0.67, 9.98, 5.61], "O89": [2.81, 2.08, 10.62], "O90": [5.95, 7.63, 8.2], "O91": [0.22, 2.09, 5.66], "O92": [8.18, 4.08, 5.46], "O93": [2.78, 9.5, 9.68], "O94": [3.97, 4.76, 10.2], "O95": [9.8, 8.57, 2.75], "O96": [8.28, 8.76, 8.96], "O97": [3.52, 0.68, 7.68], "O98": [5.44, 9.69, 5.91], "O99": [4.96, 0.88, 3.81], "O100": [6.68, 2.25, 8.97], "O101": [3.37, 0.58, 1.76], "O103": [2.93, 2.88, 6.21], "O104": [1.81, 2.04, 3.53], "O105": [3.21, 8.06, 0.73], "O106": [1.32, 4.58, 4.59], "O107": [2.72, 0.24, 4.99], "O109": [8.38, 7.55, 0.25], "O110": [3.67, 7.01, 9.22], "O111": [6.42, 5.04, 3.95], "O112": [9.54, 3.97, 3.5], "Cl113": [3.85, 3.58, 2.49]}}, {"charge": "−1", "unpaired_electrons": 0, "lowest_of_the_charges_tried_at_fermi_levels": "above 1.38 eV", "formation_energy_in_hse06_ev": 3.75, "formation_energy_in_r2scan_ev": 2.68, "correction_included_in_hse06_ev": -0.01, "bonds_of_the_added_Cl": "Hf at 2.51, Al at 2.57, Hf at 2.70 Å", "other_minima": [{"uncorrected_energy_over_this_in_hse06_ev": 0.39, "unpaired_electrons": 0}], "unpaired_electrons_tried_in_either_method": [0], "starts": {"HSE06": 2, "r²SCAN": 14}, "largest_force_ev_per_angstrom": 0.023, "relaxed_positions_of_atoms_that_moved_over_0.15_angstrom": {"Al1": [2.6, 3.39, 4.56], "Al2": [7.75, 3.95, 3.58], "Al3": [4.35, 3.92, 6.56], "Al4": [2.1, 7.78, 10.0], "Al5": [4.82, 5.86, 4.06], "Al6": [9.58, 1.74, 10.63], "Al7": [1.32, 0.07, 9.32], "Al8": [3.7, 10.37, 3.29], "Al9": [9.52, 6.79, 6.11], "Al10": [6.35, 9.03, 1.99], "Al11": [4.12, 3.07, 10.19], "Al12": [9.78, 4.09, 1.71], "Al13": [10.17, 8.21, 8.77], "Al14": [7.97, 6.27, 1.41], "Al15": [5.2, 1.2, 8.14], "Al16": [0.62, 9.01, 3.89], "Al17": [2.55, 2.34, 7.88], "Al19": [2.7, 5.41, 9.01], "Al20": [3.26, 7.72, 2.62], "Al24": [1.02, 0.91, 4.65], "Al25": [1.06, 5.67, 1.15], "Al26": [1.72, 6.24, 4.23], "Al27": [3.75, 10.16, 6.25], "Al28": [10.14, 4.04, 5.15], "Hf29": [7.33, 8.7, 7.08], "Hf30": [4.64, 6.47, 11.12], "Hf31": [1.73, 2.01, 1.39], "Hf32": [9.88, 1.05, 7.14], "Hf34": [4.31, 7.19, 7.12], "Hf35": [7.28, 0.11, 9.91], "Hf36": [8.65, 0.8, 2.37], "Hf37": [7.61, 6.66, 9.25], "Hf38": [5.47, 1.8, 2.14], "Hf39": [4.35, 9.92, 0.12], "Hf40": [10.15, 4.55, 8.54], "Hf41": [7.34, 3.04, 7.09], "Hf42": [6.45, 0.38, 5.18], "O43": [5.58, 6.79, 5.56], "O44": [7.88, 4.4, 1.67], "O45": [9.73, 8.29, 6.96], "O46": [2.23, 9.15, 3.13], "O47": [3.54, 5.38, 7.35], "O48": [9.61, 6.43, 9.01], "O49": [5.55, 2.96, 0.4], "O50": [1.36, 7.34, 8.26], "O51": [1.66, 3.97, 8.61], "O52": [9.98, 2.25, 1.62], "O53": [0.75, 7.47, 5.08], "O54": [5.75, 8.41, 0.31], "O55": [4.08, 4.38, 4.81], "O56": [5.39, 10.87, 9.63], "O57": [7.88, 6.61, 7.0], "O58": [5.94, 0.1, 1.25], "O59": [9.0, 0.88, 9.16], "O60": [10.24, 5.23, 6.55], "O61": [0.54, 9.67, 8.14], "O63": [1.08, 3.92, 1.34], "O64": [-0.68, 5.66, 1.5], "O65": [9.31, 2.96, 7.68], "O66": [8.9, 10.16, 0.67], "O67": [7.72, 4.64, 8.79], "O68": [0.68, 0.69, 10.83], "O70": [9.45, 3.54, 10.38], "O71": [10.29, 0.4, 3.45], "O72": [6.02, 4.51, 6.71], "O73": [1.71, 5.99, 10.47], "O76": [5.67, 1.91, 6.44], "O77": [7.21, 2.2, 3.18], "O78": [6.92, 10.52, 7.77], "O79": [8.12, 1.27, 6.06], "O80": [4.72, 9.0, 2.75], "O81": [2.96, 8.65, 6.66], "O82": [4.23, 2.88, 8.42], "O83": [4.56, 6.37, 2.25], "O84": [1.11, 1.41, 8.21], "O85": [1.75, 6.56, 2.48], "O87": [3.34, 6.89, 4.36], "O88": [0.66, 9.99, 5.59], "O89": [2.81, 2.03, 10.56], "O90": [5.96, 7.63, 8.21], "O91": [0.19, 2.09, 5.64], "O92": [8.17, 4.07, 5.44], "O93": [2.78, 9.52, 9.7], "O94": [3.96, 4.78, 10.2], "O95": [9.81, 8.58, 2.74], "O96": [8.3, 8.75, 8.96], "O97": [3.51, 0.67, 7.7], "O98": [5.43, 9.66, 5.93], "O99": [4.94, 0.89, 3.83], "O100": [6.7, 2.22, 8.95], "O101": [3.36, 0.6, 1.77], "O103": [2.86, 2.89, 6.25], "O104": [1.84, 2.08, 3.53], "O105": [3.22, 8.09, 0.75], "O106": [1.29, 4.58, 4.57], "O107": [2.71, 0.25, 4.99], "O109": [8.38, 7.53, 0.23], "O110": [3.68, 7.04, 9.25], "O111": [6.46, 5.09, 3.91], "O112": [9.52, 3.97, 3.48], "Cl113": [3.72, 3.6, 2.26]}}]}